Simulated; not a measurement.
{"material": "amorphous In₈₀Ga₂₀ oxide", "nominal_atomic_percent": {"Ga": 8.0, "In": 32.0, "O": 60.0}, "how_its_cells_were_made": "The learned potential PET-MAD-S 1.6 cooled 6 melts of about 100 atoms (starting temperature 3200 to 4000 K) at 71 to 680 K/ps, with its pressure corrected to DFT's, to 45% of their starting temperature, and then to 300 K in a few ps. VASP, in r²SCAN+rVV10 without spin, then relaxed each glass's atoms and volume at 0 K. Springs kept the hot anions from pairing. So fast a quench leaves more disorder than a real glass has, and the composition may really crystallise or unmix.", "cell": "Number 1 of 6. One cell's values scatter about the glass's.", "atoms_in_the_cell": {"Ga": 8, "In": 32, "O": 60}, "structure": {"method": "A learned potential's quench, last relaxed in r²SCAN+rVV10 by our DFT code.", "cubic_cell_side_angstrom": 10.904, "positions_angstrom": {"Ga": [[3.24, 6.07, 4.83], [10.65, 2.47, 3.27], [10.24, 0.19, 5.82], [10.06, 5.19, 5.29], [4.86, 9.57, 3.35], [0.8, 8.9, 9.99], [3.41, 9.93, 10.51], [3.74, 1.87, 10.72]], "In": [[3.82, 8.69, 7.6], [3.21, 6.87, 10.67], [2.22, 3.1, 5.04], [8.43, 5.04, 2.77], [2.53, 0.76, 7.7], [6.07, 1.49, 8.82], [6.39, 7.66, 9.23], [1.67, 6.1, 7.62], [8.45, 7.21, 0.34], [1.63, 8.76, 4.81], [9.0, 10.88, 8.98], [9.7, 7.46, 7.61], [10.14, 9.95, 1.54], [8.9, 8.17, 3.89], [5.63, 6.64, 2.35], [8.62, 2.26, 0.63], [7.85, 0.41, 3.71], [5.57, 2.47, 2.97], [8.25, 2.77, 5.92], [7.91, 4.52, 8.58], [0.1, 4.59, 10.78], [0.48, 6.98, 2.24], [4.26, 4.15, 7.94], [7.22, 9.34, 6.41], [2.67, 4.36, 1.86], [5.81, 4.4, 0.32], [5.15, 0.83, 5.81], [10.88, 2.9, 7.97], [0.81, 1.43, 0.05], [2.94, 0.74, 2.81], [6.51, 10.4, 0.88], [6.53, 6.14, 5.84]], "O": [[9.97, 6.29, 3.7], [0.22, 3.88, 4.54], [10.87, 8.87, 3.23], [2.3, 1.98, 9.51], [2.35, 9.93, 8.93], [2.76, 7.49, 6.27], [9.72, 1.12, 7.37], [4.36, 2.08, 7.43], [10.17, 2.59, 10.0], [1.56, 5.9, 0.8], [6.44, 6.4, 0.01], [4.92, 3.15, 9.8], [3.22, 4.48, 3.79], [5.81, 7.96, 7.24], [8.2, 9.75, 2.34], [8.39, 6.54, 8.98], [10.73, 10.51, 10.19], [1.37, 2.1, 6.68], [4.43, 8.43, 9.69], [3.08, 9.76, 3.71], [7.18, 1.41, 1.93], [7.69, 3.84, 10.54], [0.03, 6.48, 6.29], [5.05, 6.58, 4.44], [9.49, 4.17, 7.0], [2.58, 0.43, 0.74], [10.3, 1.06, 1.64], [8.14, 7.46, 5.78], [9.27, 3.25, 2.38], [3.99, 1.89, 4.37], [4.06, 2.77, 1.42], [2.21, 8.63, 0.32], [8.74, 9.21, 7.89], [2.04, 7.0, 3.72], [1.08, 3.24, 1.17], [3.39, 5.86, 8.88], [8.07, 4.75, 4.93], [4.83, 0.33, 10.31], [2.92, 4.78, 6.34], [9.65, 5.65, 1.0], [9.55, 1.54, 4.62], [5.26, 8.62, 1.85], [0.58, 7.61, 8.75], [4.2, 5.65, 1.12], [6.35, 4.41, 2.39], [7.48, 8.98, 10.51], [10.42, 8.17, 0.54], [0.76, 10.07, 6.12], [6.11, 10.0, 4.64], [7.62, 0.82, 10.22], [6.72, 1.91, 4.74], [7.69, 7.02, 2.51], [1.36, 1.7, 3.62], [7.34, 2.72, 7.77], [0.7, 4.66, 8.82], [6.08, 5.18, 7.61], [3.68, 10.41, 6.51], [5.01, 0.28, 2.37], [6.48, 0.1, 7.34], [8.84, 10.0, 5.11]]}}, "density": {"method": "The volume that VASP's r²SCAN+rVV10 gave after the learned potential's quench.", "known_error": "It was 4% from the measured density (root mean square) in 45 oxide glasses and dense films.", "g_per_cm3": 6.65}, "thermal_conductivity": {"method": "Calculated by the harmonic theory of Allen and Feldman, in r²SCAN+rVV10 without spin, by our plane-wave PAW DFT code. That relaxed the cell's atoms again at its volume, to 0.003 eV/Å, and found its force constants by perturbation theory, at 500 eV and Γ. They were interpolated to 4×4×4 wavevectors, with the long-ranged forces of the Born charges. A mode's diffusivity sums its couplings to the others by the heat flux, and we gave that sum's delta function a Gaussian's standard deviation of 1 meV, which is four spacings of the lower half of the modes. The modes have Bose–Einstein statistics, and the structure is frozen at every temperature. Anharmonicity, the long free paths of sound waves, any electrons' heat and a film's interfaces are left out.", "known_error": "It usually reads low, and it failed its check on films. For about 55 bulk oxide glasses at room temperature, it gave a median 0.8 of the measured value, and 0.65 to 1.1 for eight in ten. About a quarter of those were measured as diffusivities, which we multiplied by our own heat capacities. For 19 oxide and nitride films the median was 0.8 too, but that range was 0.5 to 1.6, and it predicted the changes between one laboratory's films no better than assuming none. In–Zn and In–Ga–Zn oxides read 0.45 to 0.75, and no oxide of Hf or Zr could be checked. Other temperatures are nearly unchecked, and the cold values can be much lower still, as Si₃N₄'s was at 100 K.", "at_300_k_w_per_m_k": 0.819, "along_x_y_and_z_at_300_k_w_per_m_k": [0.793, 0.88, 0.783], "by_temperature_w_per_m_k": {"100 K": 0.466, "150 K": 0.61, "200 K": 0.707, "250 K": 0.774, "300 K": 0.819, "400 K": 0.873, "500 K": 0.902, "600 K": 0.919}}, "dielectric_response": {"method": "Perturbation theory in r²SCAN+rVV10 by our DFT code, on a shifted 2×2×2 mesh, with the ions' part from the harmonic modes at Γ. One soft mode can dominate that part in a cell.", "known_error": "These weren't themselves checked against measurements. In 356 oxide cells both constants were a median 2% above those of a method in VASP, whose static constant erred by about 25% against measured oxides. That one was 1.6 to 1.8 times too high for five of nine films with much La or Zr, and only 0.4 to 0.6 of the four highest measured constants, those of Nb₂O₅, SrTa₂O₆, LaLuO₃ and a bismuth borate.", "electronic_dielectric_constant": 4.35, "static_dielectric_constant": 18.8, "mean_born_charges_e": {"Ga": 3.02, "In": 3.25, "O": -2.13}}, "notes_on_the_results": {"remarks": ["1 of the 6 melts showed Bragg peaks at first, and ended amorphous only when cooled again, faster."]}, "run_times": ["r²SCAN+rVV10 relaxation, perturbation theory with a field and Allen–Feldman sums in our DFT code (100 atoms): 582 s on 16 vCPUs (AMD EPYC)."]}